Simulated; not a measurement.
{"formula": "Hf4CoAg", "space_group": "P4/mmm", "property": "magnetic moments under pressure", "method": {"name": "r²SCAN, from cells of slightly less and more volume with the shape and atoms relaxed, at 0 K", "program": "dft", "known_error": "In our tests of r²SCAN on three strongly magnetic metals, the net moment's fall with pressure was within 12% of the measured one in two of them, but three times too small in YFe₂, and in 29 crystals whose d ln m/d ln V was 1 or more, another meta-GGA found no magnetic order in half, and typically differed by a factor of two in the rest."}, "notes": ["The values leave out spin–orbit coupling.", "The remaining notes are on the crystal's structure and ground state.", "r²SCAN puts the magnetic metals Cr, Fe and Co too low in energy beside many of their compounds, so one that has been made can seem unstable, most of all where that element is among its competing phases.", "r²SCAN can give a metal moments that are too large, or that the real one lacks, and can choose the wrong order."], "caution": "The crystal's structure or ground state is in some doubt; see the notes after the results.", "values": {"log_moment_slope_with_log_volume": 1.66, "hydrostatic_bulk_modulus_GPa": 124}, "structure": {"cell": {"a": 3.176, "c": 11.377}, "sites": [["Hf", "2g", 0, 0, 0.3241], ["Hf", "2h", 0.5, 0.5, 0.1413], ["Co", "1a", 0, 0, 0], ["Ag", "1d", 0.5, 0.5, 0.5]], "relaxed_in": "r²SCAN", "starting_structure": "a calculated one, made by putting other elements into a structure from the Materials Project or the Crystallography Open Database and relaxing it with the learned potential PET-OMat"}, "ground_state": {"method": "r²SCAN", "program": "dft", "energy_above_hull_meV_per_atom": 22, "magnetic_order": "antiferromagnetic", "kind_of_order_is_decided_in_this_method": false}, "notes_on_the_results": {"notes": ["With 2% less and more volume (steps of 0.02 in ln V), and the shape and atoms relaxed, in the same magnetic order, the pressure changes by +2.57 and −2.37 GPa, which is a bulk modulus of 124 GPa. Each 1% of volume changes a by 0.29% and c by 0.41%.", "The integral of the spin density's size, which is 0.34 μB per atom, changes by −3.37% when squeezed and by +3.26% when stretched, so d ln m/d ln V is 1.66.", "The remaining notes are on the crystal's structure and ground state.", "The magnetic order is undecided, since the lowest states are too close to rank with confidence."]}, "run_times": {"this_property": ["r²SCAN relaxation in a fixed cell, 7 runs (12 atoms, 484 k-points, spin-polarised): from 37 s (1 step) to 69 s (4 steps) on 16 vCPUs (AMD EPYC), summing to 6.0 min."]}}